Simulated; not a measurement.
{"formula": "SrFePdP", "space_group": "P4/nmm", "property": "relaxed structure and formation energy", "method": {"name": "r²SCAN", "program": "dft", "known_error": "On magnetic metals in our tests, it missed measured formation enthalpies by 0.08 eV per atom and volumes by 2% on average. Its competing phases and elements may have used any of our builds. Put on one zero, their energies agreed within 0.13 meV per atom in nine of ten, but about one magnetic run in fifty ended in another state."}, "notes": ["A learned potential took the relaxation's first steps, and DFT finished it. No distortion of lower symmetry was looked for, except any that an order of spins or orbitals brings, so the crystal may be unstable against one.", "The hull is built from a list of measured and predicted phases of these elements, in the same method. Most of those were relaxed by a learned potential and then loosely by DFT, which in a few left the potential's cell as it was.", "In our tests the cohesive energies of 22 transition metals missed by 0.4 eV per atom on average, and a compound carries its elements' errors in proportion.", "The states at the Fermi level are averaged over about 0.1 eV.", "Our list of phases has no other structure of this formula, so none was compared.", "r²SCAN puts the magnetic metals Cr, Fe and Co too low in energy beside many of their compounds, so one that has been made can seem unstable, most of all where that element is among its competing phases. In our tests, the formation energies of CoSb, Co₂P, Zr₂Co, HfCo₂, FeGe, FeSi and Cr₃Si lay about 0.1 to 0.2 eV per atom above measured ones, but those of Pt's alloys with Cr or Fe (CrPt₃, FePt, FePt₃ and Fe₃Pt) lay about as far below.", "In square sheets of Fe in tetrahedra, r²SCAN gives moments that are too large, and often a gap. Real crystals with such sheets are mostly metals, with smaller moments or, as in FeSe and LiFeAs, no magnetic order.", "r²SCAN can give a metal moments that are too large, or that the real one lacks, and can choose the wrong order."], "caution": "Some of these results are doubtful; see the notes after them.", "structure": {"origin_choice": 2, "cell": {"a": 3.83, "c": 10.766}, "sites": [["Sr", "2c", 0.25, 0.25, 0.2719], ["Fe", "2a", 0.75, 0.25, 0], ["Pd", "2b", 0.75, 0.25, 0.5], ["P", "2c", 0.25, 0.25, 0.881]], "relaxed_in": "r²SCAN", "before_relaxation": {"source": "a calculated one from the Alexandria database", "space_group": "P4/nmm", "origin_choice": 2, "cell": {"a": 3.809, "c": 10.651}, "sites": [["Sr", "2c", 0.25, 0.25, 0.265], ["Fe", "2a", 0.75, 0.25, 0], ["Pd", "2b", 0.75, 0.25, 0.5], ["P", "2c", 0.25, 0.25, 0.8944]]}}, "values": {"formation_energy_eV_per_atom": -0.651, "energy_above_hull_meV_per_atom": 187, "cohesive_energy_eV_per_atom": 4.14, "band_gap_eV": 0.0, "states_at_fermi_level_per_eV_per_atom": 0.33, "unenhanced_sommerfeld_coefficient_mJ_per_K2_per_mol_of_atoms": 0.79, "density_g_per_cm3": 5.91, "volume_Å3_per_atom": 19.74, "magnetic_order": "antiferromagnetic", "kind_of_order_is_decided_in_this_method": true, "net_moment_μB_per_formula_unit": 0.0, "dimensions_of_bonding": 3, "is_polar": false, "nearest_neighbours_Å": {"Fe–P": 2.3, "Pd–Pd": 2.71, "Sr–Pd": 3.11}, "neighbours": {"Sr": "4 Pd at 3.11 Å, 4 P at 3.17 Å and 4 Fe at 3.50 Å", "Fe": "4 P at 2.30 Å, 4 Fe at 2.71 Å and 4 Sr at 3.50 Å [FeP₄ tetrahedron]", "Pd": "4 Pd at 2.71 Å and 4 Sr at 3.11 Å", "P": "4 Fe at 2.30 Å and 4 Sr at 3.17 Å [PFe₄Sr₄ square antiprism]"}, "shortest_distances_of_other_pairs_Å": {"Sr–Sr": 3.83}, "lowest_mixture_of_other_formulas": [{"formula": "SrPdP", "space_group": "P6_3/mmc", "share_of_atoms": 0.75, "formation_energy_eV_per_atom": -1.117, "structure_is_by_analogy": true}, {"formula": "Fe", "share_of_atoms": 0.25}], "energy_above_that_mixture_meV_per_atom": 187}, "notes_on_the_results": {"notes": ["Through its 4 P, Sr shares edges with 4 Sr and 4 Fe, and corners with 4 Sr (Sr–P–Sr 117°) and 8 Fe. Through its 4 P, Fe shares edges with 4 Sr and 4 Fe, and corners with 8 Sr and 4 Fe (Fe–P–Fe 112°). That count leaves out Pd.", "The formation energy is relative to fcc Sr (ferromagnetic in r²SCAN, unlike the real metal; the moments lower that metal by about 8 meV per Sr atom), ferromagnetic bcc Fe, fcc Pd (ferromagnetic in r²SCAN, unlike the real metal; the moments lower that metal by about 10 meV per Pd atom) and black P (measured enthalpies usually start from red P or else from white P, which lies higher).", "In its magnetic order, a distortion strains the crystal by up to 0.9%, which is averaged out in the structure that is given."]}, "run_times": {"relaxation_and_ground_state": ["The learned potential PET-OMat, first guess at the structure, which DFT may not use (8 atoms): 7 s on 4 vCPUs (AMD EPYC).", "r²SCAN single point, 17 runs: from 6 s (8 atoms, 72 k-points, spin-polarised) to 61 s (16 atoms, 144 k-points, spin-polarised, light settings) on 4 vCPUs, summing to 6.1 min.", "r²SCAN single point, 14 runs (spin-polarised): from 10 s (16 atoms, 144 k-points, light settings) to 78 s (32 atoms, 72 k-points, light settings) on 16 vCPUs, summing to 5.6 min.", "r²SCAN relaxation, 8 runs (spin-polarised): from 9 s (8 atoms, 256 k-points, 5 steps) to 47 s (16 atoms, 120 k-points, 9 steps) on 16 vCPUs, summing to 3.6 min.", "r²SCAN single point with band energies (16 atoms, 320 k-points, bands at 156 k-points, spin-polarised): 41 s on 16 vCPUs (AMD EPYC).", "Together these used 3.0 vCPU-hours."]}}